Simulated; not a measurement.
{"fragment": "H2O2", "formula": "H2O2", "covered_by": "(CH3)3CN*, 5 in the cell, or 2.9 a nm²", "face": "Mo(110)", "about": "Part of a network of reactions for the thermal atomic layer deposition of Mo on itself. The slab was cut from the crystal at rev-vdW-DF2's lattice (a = 3.149 Å), and is 6.7 Å thick, with its lowest 50% of atoms held. In rev-vdW-DF2's tests of this slab with Cl, CO and an adatom, a finer k-mesh than the energies' moved an energy of adsorption by up to 0.03 eV (1.5%), a wider cell (where the site was the same) by 0.02 eV (0.8%), and more held layers by 0.02 eV (0.9%), where the percentages are of those energies' mean size. ", "method": "Plane-wave PAW DFT in our DFT code. rev-vdW-DF2 made the structures and vibrations, from starts that learned potentials proposed, and r²SCAN+rVV10, optB88-vdW and RPBE are single points on those structures. optB88-vdW is close kin to rev-vdW-DF2, so their agreement shows little. RPBE has no dispersion, so it binds large fragments too weakly, to the slab and to each other. A star marks what is adsorbed. Energies are electronic, with no zero-point energy unless they say so. PET-MAD ran with D3 dispersion. The slab is Mo100, with its lowest 50 atoms held, in a cell of 1.75 nm² by 25 Å, with a dipole correction. Its k-mesh is 2×2 shifted for structures and 3×3 for energies, which are extrapolated from a Gaussian smearing of 0.2 eV. Each energy had a search for lower electronic states. rev-vdW-DF2's also tested for a magnet, and the other methods have spin only where it found one. In a bond or a structure the slab's atoms are marked (s) and the layer's (l), and z is from the slab's highest atom under the layer alone. Atoms count as bonded within 1.22 times the sum of their covalent radii plus 0.1 Å, and hollows of different stacking aren't told apart. The layer's copies are spectators, and whatever the equation names is added to them. Every structure has that same count, which stay whole on the slab but are arranged anew, and its energy is taken against the layer alone, as its own search arranged it, which needn't be the lowest way. What is added can squeeze the spectators into the rest of a small cell, which can cost more than on a wide face at this coverage. Only a metal atom that is added, bare or in a complex, may bond to spectators, and not if one of its ligands is their like. Any other bond to one counts as another species, and so as another step. Whether such a layer would form, or last at a process's temperature, isn't tested here.", "the_layer_alone_in_rev-vdW-DF2": {"copies_by_their_bonds": {"N to 3 Mo": 5}}, "known_errors": ["Against 9 binding energies of H, O and small molecules on Ru, Rh and Ir, derived from measurements, the mean absolute error was 0.33 eV (29% of the mean size) in rev-vdW-DF2, 0.49 (43%) in r²SCAN+rVV10, 0.33 (29%) in optB88-vdW and 0.29 (25%) in RPBE. In rev-vdW-DF2, all of them were too strong. RPBE's error is mostly that of NH₃ and two alkanes, which it binds too weakly or not at all. In rev-vdW-DF2, 7 differences between them of over 0.2 eV (0.61 on average) were 25% off, and 100% had the right sign. So rev-vdW-DF2 missed our pass mark (0.2 eV and 25%, with differences under 50% off and 85% right in sign). Trends between faces are barely tested. No measured case had a halogen, a precursor or a large ligand, or was on Mo or a compound.", "That check is of clean faces. Among spectators only two values were checked, water's binding among O on Ru and CO's barrier to burning among O on Rh (with 0.44 of a layer, against the measured 0.5), and the mean absolute error was 0.18 eV (20% of the mean size) in rev-vdW-DF2, 0.33 (37%) in r²SCAN+rVV10, 0.18 (21%) in optB88-vdW and 0.27 (30%) in RPBE. These are too few for a pass.", "A lower arrangement may exist. A fragment that is no step's reactant has seldom had such a start.", "Of 161 random states and tops on covered faces, a search twice as long from another seed found one lower by over 0.1 eV for 29 (18%), by 1.12 eV at most, and only a higher one for 25. It found one for 1 of the 2 that had none.", "In 14 random cases with no spin in the narrower cells, VASP's r²SCAN+rVV10 gave the saddles' heights over their two ends within 0.008 eV of this program's on average (1.0% of their mean size), and 0.04 eV at worst."], "search": "The learned potential PET-MAD relaxed 73 starts, and then 32 changes to the lowest. Some were set aside, as it broke up (41 starts); it bonded to a spectator (1 start). Another learned potential relaxed the lowest again. DFT relaxed 3 of the proposed structures.", "run_times": ["a search for a fragment's layers with the learned potential PET-MAD (226 atoms): 4,236 s on 16 vCPUs (AMD EPYC).", "anneals by molecular dynamics, and relaxations with a learned potential, and not DFT (170 atoms): 142 s on one shared H100.", "relaxations with a learned potential, and not DFT, 2 runs (170 to 174 atoms): 2 to 3 s each on one shared H100.", "rev-vdW-DF2 relaxation of a slab in our DFT code, 7 runs (170 to 174 atoms): 277 to 3,192 s each on 16 vCPUs (AMD EPYC, Intel Xeon).", "a run of our DFT code that needed more memory (170 atoms): 297 s on 16 vCPUs (AMD EPYC).", "rev-vdW-DF2 single point on a slab in our DFT code, with a search for lower electronic states (170 atoms): 303 s on 32 vCPUs (AMD EPYC).", "a search for a fragment's poses with the learned potential PET-MAD (104 atoms): 360 s on 16 vCPUs (AMD EPYC).", "a search for a fragment's poses among spectators with the learned potential PET-MAD (174 atoms): 2,235 s on 16 vCPUs (Intel Xeon).", "r²SCAN+rVV10 single point on a slab in our DFT code, with a search for lower electronic states (170 atoms): 345 s on 16 vCPUs (AMD EPYC).", "optB88-vdW single point on a slab in our DFT code, with a search for lower electronic states (170 atoms): 108 s on 16 vCPUs (AMD EPYC).", "RPBE single point on a slab in our DFT code, with a search for lower electronic states (170 atoms): 95 s on 16 vCPUs (AMD EPYC).", "rev-vdW-DF2 single point on a slab in our DFT code, with a search for lower electronic states (170 atoms): 82 s on 16 vCPUs (AMD EPYC)."]}